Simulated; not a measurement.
{"formula": "LiInGeO4", "space_group": "Pnma", "property": "Seebeck coefficient against doping and temperature", "of": {"carriers": "electrons"}, "method": {"name": "Boltzmann equation at a constant relaxation time, on r²SCAN's bands with spin–orbit coupling", "program": "The DFT code and BoltzTraP2 26.3.1", "known_error": "In our only tests with gaps over 1 eV in r²SCAN, on three oxides and TiCoSb, whose gaps reach 2.2 eV, it fell short of all 14 measured coefficients, typically by a third. Our checks add no k-points between the lines that a note describes, so a value can occasionally be off by several times what they show, above all where many bands cross near an edge, as in a supercell."}, "notes": ["Each mass is that of one parabolic band with as many electrons and the same conductivity or Seebeck coefficient.", "The values without an axis are for grains of all orientations side by side.", "While one sign of carrier conducts, the coefficient depends on how the relaxation time changes with energy, and not on its length. The second set of values has scattering in proportion to the density of states, which in doped crystals missed measurements by more, nearly always falling short, and sometimes had the wrong sign.", "The highest power factor is sought among the dopings of 10¹⁷ to 10²¹ per cm³ that give the coefficient the carriers' own sign, and leave the Fermi level within 0.5 eV of the gap.", "Doping only moves the Fermi level in the static crystal's bands, which is crude at 10²¹ per cm³. Phonon drag and polarons are left out, and whether the crystal can be so doped or so heated isn't calculated.", "The remaining notes are on the crystal's structure and ground state.", "The gap in r²SCAN is typically 20 to 30% too narrow, by our tests."], "structure": {"cell": {"a": 10.738, "b": 6.088, "c": 4.999}, "sites": [["Li", "4a", 0, 0, 0], ["In", "4c", 0.2282, 0.25, 0.4912], ["Ge", "4c", 0.4135, 0.25, 0.9395], ["O", "4c", 0.0599, 0.25, 0.712], ["O", "4c", 0.4064, 0.25, 0.2847], ["O", "8d", 0.166, 0.5317, 0.2721]], "relaxed_in": "r²SCAN", "starting_structure": "a calculated one from the Materials Project"}, "values": {"net_doping_per_cm3": [1e+18, 1e+19, 1e+20, 1e+21], "seebeck_coefficient_microvolt_per_K": {"300 K": [-356, -171, -49, null], "600 K": [-446, -253, -93, null], "900 K": [-500, -304, -130, null]}, "seebeck_coefficient_with_scattering_by_density_of_states_microvolt_per_K": {"300 K": [-311, -132, -29, null], "600 K": [-398, -207, -60, null], "900 K": [-450, -255, -89, null]}, "seebeck_coefficient_by_axis_microvolt_per_K": {"a": {"300 K": [-356, null, -48, null], "600 K": [-446, -253, -93, null], "900 K": [-500, -304, -130, null]}, "b": {"300 K": [-356, -171, -49, null], "600 K": [-446, -253, -93, null], "900 K": [-500, -305, -130, null]}, "c": {"300 K": [-356, -171, -49, null], "600 K": [-446, -253, -93, null], "900 K": [-500, -304, -130, null]}}, "conductivity_over_relaxation_time_1e18_per_ohm_m_s": {"300 K": [0.081, 0.8, 7.4, null], "600 K": [0.078, 0.78, 7.3, null], "900 K": [0.076, 0.75, 7.2, null]}, "conductivity_over_relaxation_time_by_axis_1e18_per_ohm_m_s": {"a": {"300 K": [0.087, null, 8.0, null], "600 K": [0.084, 0.84, 7.9, null], "900 K": [0.081, 0.81, 7.7, null]}, "b": {"300 K": [0.079, 0.78, 7.3, null], "600 K": [0.077, 0.76, 7.2, null], "900 K": [0.074, 0.74, 7.1, null]}, "c": {"300 K": [0.076, 0.76, 7.0, null], "600 K": [0.074, 0.73, 6.9, null], "900 K": [0.072, 0.71, 6.8, null]}}, "fermi_level_above_the_conduction_band_bottom_eV": {"300 K": [-0.04, 0.04, 0.22, null], "600 K": [-0.14, -0.01, 0.21, null], "900 K": [-0.26, -0.07, 0.19, null]}, "conductivity_mass_in_electron_masses": {"300 K": [0.35, 0.35, 0.38, null], "600 K": [0.36, 0.36, 0.38, null], "900 K": [0.37, 0.37, 0.39, null]}, "seebeck_mass_in_electron_masses": {"300 K": [0.34, 0.34, 0.35, null], "600 K": [0.35, 0.35, 0.36, null], "900 K": [0.35, 0.35, 0.36, null]}, "highest_power_factor_over_relaxation_time_1e10_W_per_m_K2_s": {"300 K": null, "600 K": 6.7, "900 K": 12}, "doping_at_that_power_factor_per_cm3": {"300 K": null, "600 K": 5e+19, "900 K": 9e+19}, "seebeck_coefficient_at_that_power_factor_microvolt_per_K": {"300 K": null, "600 K": -133, "900 K": -135}, "gap_of_these_bands_eV": 3.17}, "ground_state": {"method": "r²SCAN", "program": "dft", "energy_above_hull_meV_per_atom": 0, "magnetic_order": "none"}, "notes_on_the_results": {"notes": ["The bands have a gap of 3.17 eV, against a gap of 3.17 eV without spin–orbit coupling.", "Within 0.3 eV of their bottom, the conduction bands have minima at Γ (one valley).", "The sums count the calculated bands' states within 1.2 eV of the band edges, with BoltzTraP2's limit on the Fermi function's argument (fd._FD_XMAX) set to 60. For the second set, our script finds the mean squared velocity at each energy in bins of 0.005 meV, on up to eight randomly shifted k-meshes.", "BoltzTraP2 interpolated the bands from 254 k-points that symmetry leaves distinct, and misses further points near the edges by about 1 meV. The crystal's lattice planes lie up to 10.7 Å apart, so each k-point near a band edge was put on a line of 12 across the zone, at right angles to those planes. As a check, the sums were repeated with lines of half as many, and with a Fourier series that is smoother from one line to the next, each time with other random shifts. That changes the given tables of Seebeck coefficients and conductivities by 5% or less, with a coefficient's size taken as at least 86 μV/K and at most 500. Any that it changes by over 5%, or doesn't give, is null, as is an axis's coefficient wherever its conductivity is. So is any mass or power factor that rests on one, or itself changes by over 10%, or whose best doping isn't settled.", "A Seebeck coefficient is also null where the Fermi level would lie over 0.5 eV beyond the gap, which wasn't calculated."]}, "run_times": {"this_property": ["r²SCAN+SOC single point with band energies, 3 runs (28 atoms, 36 k-points): from 27 s (bands at 27 k-points) to 70 s (bands at 30 k-points) on 16 vCPUs (Intel Xeon), summing to 2.4 min.", "r²SCAN+SOC single point with band energies (28 atoms, 36 k-points, bands at 158 k-points): 1.7 min on 16 vCPUs (Intel Xeon).", "BoltzTraP2, band interpolation and Boltzmann transport, 3 runs (28 atoms, 20 bands): from 35 s (173 irreducible k-points) to 36 s (254 irreducible k-points) on 4 vCPUs (AMD EPYC), summing to 1.8 min.", "BoltzTraP2, band interpolation and search for valleys (28 atoms, 20 bands, 102 irreducible k-points): 2 s on 4 vCPUs (AMD EPYC).", "Together these used 72 vCPU-minutes."]}}